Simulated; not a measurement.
{"material": "GaTe on HfSSe", "family": "stacked monolayers of unlike semiconductors", "design": {"first": "HfSSe", "second": "GaTe"}, "what": "The band offsets of one monolayer on another. The barrier for an electron is the second sheet's conduction edge less the first's, and for a hole the first's valence edge less the second's. Where a sheet's two faces are of different elements, the one named last faces the other sheet. A polar sheet's free structure may be given either way up. No sheet's stability was tested. Structures are Cartesian, in Å.", "method": "Each free sheet is relaxed in r²SCAN+rVV10 within its structure type, after a rough relaxation in PBEsol. Its band edges against the vacuum are HSE06's, with r²SCAN's shift by spin–orbit coupling. A slightly strained common cell, relaxed in r²SCAN+rVV10, adds the dipole that joining makes. It stands for a twisted or incommensurate stack, on which the spacing and binding depend. The sheets' mixing of states and screening of each other are left out, as are excitons, and an alloy is one ordered cell. All is in VASP, without spin polarisation.", "check_against_measurements": {"summary": "No barrier for electrons was scored against a measurement in this family. Five between dichalcogenides of Mo, W or Pt were missed by 0.07 eV on average (Baranowski 2017, Li 2021, Catanzaro 2023, Zhao 2024, Zhang 2025). The one that was found for another sheet, from MoS₂ into BN, is converted from two measurements for holes that disagree (Xing 2020, Huberich 2026), and the calculation is 1.3 eV under their mean. The barrier for holes failed its check, mostly through doubtful measurements that it missed by up to 2.8 eV, as from WSe₂ into SnS₂ (Zribi 2019). It was 0.4 to 0.5 eV too small into BN from three dichalcogenides (Ulstrup 2019, Sushko 2020, Magorrian 2022), and 0.4 too large from MoSe₂ into PbI₂ (Xiao 2020). From WS₂ into GaS it is 0.97 eV, against 0.58 for stoichiometric GaS and 0.92 for a sulphur-poor film (Lu 2021). The least change below is a guess from those misses. No binding energy was checked.", "properties": {"barrier for electrons": {"bar": "unchecked", "least_change_taken_as_resolved": "0.6 eV"}}, "failed": {"barrier for holes": "an error in a change of 1.12 eV, against a bar of 0.35 and 1.07 for predicting no change, mostly through three doubtful measurements among nine"}}, "caution": "Some of these results are doubtful; see the notes after them.", "first": {"name": "HfSSe", "formula": "HfSeS", "structure_type": "octahedra, like CdI₂", "edges_against_the_facing_vacuum_eV": {"r2SCAN": {"valence": -6.143, "conduction": -4.984}, "HSE06": {"valence": -6.394, "conduction": -4.838}, "HSE06_with_spin_orbit_shift": {"valence": -6.246, "conduction": -4.835}}, "edges_in_this_cell's_zone": ["Γ", "M"], "gap_eV": 1.411, "least_direct_gap_eV": 2.289, "vacuum_rise_from_far_to_facing_side_eV": 0.069, "before_relaxing": {"symbols": ["S", "Hf", "Se"], "cell": [[3.6465, 0.0, 0.0], [-1.82325, 3.157962, 0.0], [0.0, 0.0, 17.129279]], "positions": [[-0.0, 2.105308, 7.0], [0.0, 0.0, 8.438812], [1.82325, 1.052654, 10.129279]]}, "relaxed": {"symbols": ["S", "Hf", "Se"], "cell": [[3.689182, 0.0, 0.0], [-1.844591, 3.194925, 0.0], [0.0, 0.0, 16.992775]], "positions": [[-0.0, 2.12995, 7.0], [-0.0, 0.0, 8.385896], [1.844591, 1.064975, 9.992775]]}}, "second": {"name": "GaTe", "formula": "GaTe", "structure_type": "like GaSe, with pairs of bonded cations", "edges_against_the_facing_vacuum_eV": {"r2SCAN": {"valence": -5.518, "conduction": -3.681}, "HSE06": {"valence": -5.756, "conduction": -3.521}, "HSE06_with_spin_orbit_shift": {"valence": -5.625, "conduction": -3.519}}, "edges_in_this_cell's_zone": ["0.13 Å⁻¹ from Γ", "M"], "gap_eV": 2.105, "least_direct_gap_eV": 2.52, "vacuum_rise_from_far_to_facing_side_eV": -0.0, "before_relaxing": {"symbols": ["Te", "Ga", "Ga", "Te"], "cell": [[4.004, 0.0, 0.0], [-2.002, 3.467566, 0.0], [0.0, 0.0, 18.819911]], "positions": [[0.0, 2.31171, 7.0], [0.0, 0.0, 8.189956], [0.0, 0.0, 10.629956], [0.0, 2.31171, 11.819911]]}, "relaxed": {"symbols": ["Te", "Ga", "Ga", "Te"], "cell": [[4.06497, 0.0, 0.0], [-2.032485, 3.520367, 0.0], [0.0, 0.0, 18.949462]], "positions": [[-0.0, 2.346911, 7.0], [-0.0, 0.0, 8.26209], [-0.0, 0.0, 10.687373], [-0.0, 2.346911, 11.949462]]}}, "alignment": "type II, with electrons in HfSSe and holes in GaTe, 0.91 eV apart", "barriers_from_first_into_second_eV": {"electron": 1.195, "hole": -0.501}, "stack": {"principal_strains": [[-0.014, -0.014], [0.0146, 0.0146]], "spacing_A": 3.637, "rigid_binding_meV_per_A2": 13.04, "rise_of_second_sheet_by_the_dipole_eV": -0.121, "before_relaxing": {"symbols": ["S", "Hf", "Se", "S", "Hf", "Se", "S", "Hf", "Se", "S", "Hf", "Se", "S", "Hf", "Se", "S", "Hf", "Se", "S", "Hf", "Se", "S", "Hf", "Se", "S", "Hf", "Se", "Te", "Ga", "Ga", "Te", "Te", "Ga", "Ga", "Te", "Te", "Ga", "Ga", "Te", "Te", "Ga", "Ga", "Te", "Te", "Ga", "Ga", "Te", "Te", "Ga", "Ga", "Te", "Te", "Ga", "Ga", "Te"], "cell": [[10.912342, 0.0, 0.0], [-5.456171, 9.450365, 0.0], [0.0, 0.0, 25.371237]], "positions": [[-0.0, 2.100081, 7.0], [0.0, 0.0, 8.385896], [1.818724, 1.050041, 9.992775], [-1.818724, 5.250203, 7.0], [-1.818724, 3.150122, 8.385896], [-0.0, 4.200162, 9.992775], [-3.637448, 8.400325, 7.0], [-3.637447, 6.300244, 8.385896], [-1.818724, 7.350284, 9.992775], [3.637447, 2.100081, 7.0], [3.637447, 0.0, 8.385896], [5.456171, 1.050041, 9.992775], [1.818724, 5.250203, 7.0], [1.818724, 3.150122, 8.385896], [3.637447, 4.200162, 9.992775], [-0.0, 8.400325, 7.0], [-0.0, 6.300244, 8.385896], [1.818724, 7.350284, 9.992775], [7.274895, 2.100081, 7.0], [7.274895, 0.0, 8.385896], [9.093618, 1.050041, 9.992775], [5.456171, 5.250203, 7.0], [5.456171, 3.150122, 8.385896], [7.274895, 4.200162, 9.992775], [3.637447, 8.400325, 7.0], [3.637447, 6.300244, 8.385896], [5.456171, 7.350284, 9.992775], [4.986718, 1.070035, 18.371237], [7.325077, 1.520052, 17.109147], [7.325077, 1.520052, 14.683864], [4.986718, 1.070035, 13.421775], [4.207265, 5.120191, 18.371237], [6.545624, 5.570209, 17.109147], [6.545624, 5.570209, 14.683864], [4.207265, 5.120191, 13.421775], [1.089453, 2.420087, 18.371237], [3.427812, 2.870104, 17.109147], [3.427812, 2.870104, 14.683864], [1.089453, 2.420087, 13.421775], [3.427812, 9.170348, 18.371237], [0.31, 0.17, 17.109147], [0.31, 0.17, 14.683864], [3.427812, 9.170348, 13.421775], [0.31, 6.470244, 18.371237], [2.648359, 6.920261, 17.109147], [2.648359, 6.920261, 14.683864], [0.31, 6.470244, 13.421775], [8.10453, 3.770139, 18.371237], [-0.469453, 4.220157, 17.109147], [-0.469453, 4.220157, 14.683864], [8.10453, 3.770139, 13.421775], [-3.587265, 7.820296, 18.371237], [-1.248906, 8.270313, 17.109147], [-1.248906, 8.270313, 14.683864], [-3.587265, 7.820296, 13.421775]]}, "relaxed": {"symbols": ["S", "Hf", "Se", "S", "Hf", "Se", "S", "Hf", "Se", "S", "Hf", "Se", "S", "Hf", "Se", "S", "Hf", "Se", "S", "Hf", "Se", "S", "Hf", "Se", "S", "Hf", "Se", "Te", "Ga", "Ga", "Te", "Te", "Ga", "Ga", "Te", "Te", "Ga", "Ga", "Te", "Te", "Ga", "Ga", "Te", "Te", "Ga", "Ga", "Te", "Te", "Ga", "Ga", "Te", "Te", "Ga", "Ga", "Te"], "cell": [[10.912342, 0.0, 0.0], [-5.456171, 9.450365, 0.0], [0.0, 0.0, 25.585324]], "positions": [[-7.6e-05, 2.098698, 7.005569], [-7e-05, -0.000245, 8.421361], [1.822131, 1.044663, 10.04476], [-1.817941, 5.254845, 7.00624], [9.093056, 3.152263, 8.41287], [-0.001591, 4.200374, 10.047826], [-3.640455, 8.399593, 7.004218], [-3.637755, 6.302989, 8.416753], [-1.816764, 7.35049, 10.046407], [3.631779, 2.097198, 7.0009], [3.637601, -0.000971, 8.412405], [5.461631, 1.050329, 10.02009], [1.81725, 5.25014, 7.007642], [1.816276, 3.148339, 8.414725], [3.634067, 4.192256, 10.033898], [0.001931, 8.395576, 7.003644], [0.001038, 6.300656, 8.417248], [1.822849, 7.352931, 10.045667], [7.279786, 2.101566, 7.0], [7.27791, -0.00072, 8.410685], [9.094307, 1.057804, 10.040988], [5.454262, 5.256406, 7.001824], [5.455075, 3.150672, 8.404673], [7.266661, 4.203699, 10.030155], [3.642361, 8.398846, 7.004154], [3.637948, 6.299523, 8.417049], [5.452923, 7.349982, 10.049947], [4.986073, 1.070044, 18.58038], [7.326532, 1.522736, 17.348079], [7.328911, 1.525842, 14.916341], [4.979166, 1.069862, 13.698552], [4.210683, 5.120517, 18.585177], [6.547527, 5.570466, 17.345357], [6.549395, 5.571348, 14.912947], [4.215365, 5.125494, 13.677033], [1.089228, 2.420012, 18.583868], [3.427818, 2.873714, 17.348352], [3.424645, 2.876547, 14.916695], [1.086178, 2.426128, 13.671], [3.427843, 9.169794, 18.582176], [0.310375, 0.170104, 17.346668], [0.313058, 0.170731, 14.911829], [3.425416, 9.162121, 13.676121], [0.310325, 6.470408, 18.584768], [2.650032, 6.915767, 17.348305], [2.651918, 6.914684, 14.916671], [0.307792, 6.467631, 13.672656], [8.10421, 3.771575, 18.585027], [-0.470623, 4.220725, 17.348248], [-0.469231, 4.219095, 14.917867], [8.113232, 3.767827, 13.680292], [-3.58942, 7.819696, 18.585324], [-1.252704, 8.267532, 17.348358], [-1.260391, 8.258945, 14.916564], [-3.589097, 7.822007, 13.663462]]}}, "notes_on_the_results": {"warnings": ["One barrier is too near zero for this method to settle the type of alignment."]}, "run_times": ["r²SCAN+rVV10 relaxation of a free sheet in VASP, on 9×9 k-points (3 atoms): 1,118 s on 16 vCPUs (AMD EPYC).", "r²SCAN and HSE06 bands of a free sheet in VASP, on 12×12 k-points, 2 runs (3 to 4 atoms): 145 to 243 s each on 16 vCPUs (AMD EPYC, Intel Xeon).", "r²SCAN bands of a free sheet with spin–orbit coupling in VASP, on 24×24 k-points, 2 runs (3 to 4 atoms): 318 to 736 s each on 16 vCPUs (AMD EPYC, Intel Xeon).", "r²SCAN+rVV10 relaxation of a free sheet in VASP, on 8×8 k-points (4 atoms): 214 s on 16 vCPUs (AMD EPYC).", "r²SCAN+rVV10 search for the stack's spacing in VASP, on 2×2 k-points (55 atoms): 1,009 s on 60 vCPUs (AMD EPYC).", "r²SCAN+rVV10 relaxation of the stack in VASP, on 2×2 k-points (55 atoms): 1,063 s on 60 vCPUs (Intel Xeon).", "r²SCAN+rVV10 energy and dipole of the stack in VASP, on 2×2 k-points (55 atoms): 437 s on 60 vCPUs (AMD EPYC).", "r²SCAN+rVV10 energy and dipole of the stack's lower sheet in VASP, on 2×2 k-points (27 atoms): 416 s on 60 vCPUs (Intel Xeon).", "r²SCAN+rVV10 energy and dipole of the stack's upper sheet in VASP, on 2×2 k-points (28 atoms): 268 s on 60 vCPUs (AMD EPYC)."]}